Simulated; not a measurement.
{"formula": "Ti5WAl2", "space_group": "I4/mmm", "property": "magnetic ground state among collinear orders", "method": {"name": "r²SCAN", "program": "dft", "known_error": "On metals with no moment on V to Ni or in an f shell in our tests, it told rightly whether a magnet has a net moment or is an antiferromagnet in 4 of 7, gave moments to 7 of 18 that have no magnetic order, and made weak magnets' moments several times too large. Its competing phases and elements may have used any of our builds. Put on one zero, their energies agreed within 0.13 meV per atom in nine of ten, but about one magnetic run in fifty ended in another state."}, "notes": ["The moments are spins alone, and a site's is that within a sphere whose radius is about 0.4 of its atom's shortest bond.", "A label such as Ti1 counts that element's sites, in the structure's order.", "The values with spin–orbit coupling rest on a further run, with no atom moved and the spins started along c. All the others leave it out.", "r²SCAN can give a metal moments that are too large, or that the real one lacks, and can choose the wrong order."], "caution": "Some of these results are doubtful; see the notes after them.", "structure": {"cell": {"a": 4.625, "c": 12.299}, "sites": [["Ti", "2a", 0, 0, 0], ["Ti", "8g", 0, 0.5, 0.1206], ["W", "2b", 0, 0, 0.5], ["Al", "4e", 0, 0, 0.2519]], "relaxed_in": "r²SCAN", "starting_structure": "a calculated one from the Alexandria database"}, "values": {"magnetic_order": "antiferromagnetic", "kind_of_order_is_decided_in_this_method": true, "net_moment_μB_per_formula_unit": 0.0, "site_moments_μB": {"Ti1": [1.09, -1.09]}, "with_spin_orbit": {"sizes_of_spin_moments_μB": {"Ti": {"from": 0.0, "to": 1.08}}}, "without_it_on_the_same_k_points": {"sizes_of_spin_moments_μB": {"Ti": {"from": 0.0, "to": 1.09}}}, "list_of_orders": [{"order": "the ground state's order (spins opposed in all of the Ti1–Ti1 pairs at 4.61 Å and half at 7.00 Å)", "energy_meV_per_magnetic_atom": -22}, {"order": "parallel spins", "energy_meV_per_magnetic_atom": 0}, {"order": "spins opposed in half of the Ti1–Ti1 pairs at 4.61 Å and half at 7.00 Å", "energy_meV_per_magnetic_atom": 3.0}, {"order": "spins opposed in none of the Ti1–Ti1 pairs at 4.61 Å and all at 7.00 Å", "energy_meV_per_magnetic_atom": 4.8}]}, "ground_state": {"method": "r²SCAN", "program": "dft", "energy_above_hull_meV_per_atom": 36}, "notes_on_the_results": {"notes": ["By their coarse meshes of k-points, the list's energies can be several meV off.", "Spins are opposed in all of the Ti1–Ti1 pairs at 4.63 Å and in none at 6.54 Å. The spins form alternating (110) layers, 3.3 Å apart.", "This is the lowest state found from five collinear starts. The list's distances and energies, per magnetic atom, are from rougher runs with fewer k-points, on the structure relaxed from parallel spins. With the two compared states relaxed and with the full k-points, this state lies 31 meV per magnetic atom below parallel spins. The list leaves out the state without moments, which lies at +125. The atoms that count as magnetic here are 1/5 of the Ti.", "In its magnetic order, a distortion strains the crystal by up to 0.2%, which is averaged out in the structure that is given."]}}